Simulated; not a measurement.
{"formula": "VBe12", "space_group": "I4/mmm", "property": "phonon spectrum", "method": {"name": "harmonic phonons by finite displacements in r²SCAN", "program": "The DFT code for the forces and phonopy 4.13 for the interpolation, with our own scripts for the force constants and sums", "known_error": "In our tests on crystals that r²SCAN makes magnetic metals, the highest optical frequency at Γ, without any longitudinal shift, was typically 4% from the measured one and at worst 19% (12 crystals), but it gave a stable ferromagnet (hcp Co) a large imaginary mode in two programs."}, "notes": ["The force constants are from frozen waves at 8 distinct wavevectors, on a superlattice that is at least 14 Å across.", "The electrons are smeared by 0.15 eV, which weakens any anomaly that comes from the Fermi surface.", "The sums over the modes are given whether or not the crystal survives to each temperature, and leave out anharmonicity, thermal expansion, the electrons' part and the spins' part.", "The k-points can move a metal's low modes far: in our tests a denser mesh raised one by half in one metal, and made a large imaginary one real in another.", "The spectrum is that of this magnetic state, and weak moments that the real metal lacks could hide an instability.", "An instability that the Fermi surface causes between the calculated wavevectors could be missed, as could a weak one to a uniform strain.", "The Debye temperature is that of a Debye spectrum with the same mean frequency, and can lie far from the usual one, which rests on the sound waves.", "The dispersion's lines are in the reciprocal axes of the conventional cell, and run from Γ up to the wave that doubles the primitive cell. A point with * is interpolated, which is least sure for the lowest branches, and can make a real mode imaginary.", "Wavevectors q are in the reciprocal axes of the conventional cell. After ≡ comes the shortest equivalent one.", "The remaining notes are on the crystal's structure and ground state.", "r²SCAN can give a metal moments that are too large, or that the real one lacks, and can choose the wrong order."], "structure": {"cell": {"a": 7.213, "c": 4.139}, "sites": [["V", "2a", 0, 0, 0], ["Be", "8f", 0.25, 0.25, 0.25], ["Be", "8i", 0.3488, 0, 0], ["Be", "8j", 0.2884, 0.5, 0]], "relaxed_in": "r²SCAN", "starting_structure": "a calculated one from the Materials Project"}, "values": {"has_imaginary_modes": false, "highest_frequency_cm-1": 901, "optical_frequencies_at_gamma_cm-1": [293, 294, 302, 302, 330, 356, 356, 398, 411, 411, 432, 468, 468, 493, 512, 524, 531, 541, 541, 542, 542, 561, 572, 585, 593, 615, 616, 632, 632, 690, 713, 739, 747, 747, 881, 881], "frequencies_at_zone_boundary_cm-1": {"q = (1/2, 1/2, 0)": [189, 225, 226, 264, 266, 283, 328, 351, 357, 363, 380, 392, 425, 431, 445, 445, 477, 478, 504, 509, 510, 513, 540, 572, 577, 588, 607, 614, 630, 646, 646, 695, 695, 696, 725, 731, 751, 860, 867], "q = (1/2, 0, 1/2)": [228, 233, 260, 276, 311, 326, 372, 373, 379, 388, 403, 408, 408, 442, 447, 456, 475, 481, 488, 491, 538, 541, 554, 571, 572, 591, 599, 603, 613, 620, 626, 662, 675, 690, 720, 729, 780, 802, 830], "q = (0, 0, 1) ≡ (1, 0, 0)": [234, 234, 240, 240, 256, 263, 314, 314, 339, 396, 407, 407, 440, 440, 461, 461, 472, 472, 474, 539, 544, 547, 547, 551, 557, 591, 605, 611, 611, 620, 622, 680, 680, 710, 710, 724, 758, 818, 901]}, "dispersion_cm-1": {"(ζ, 0, 0)": {"ζ = 0": [0, 0, 0, 293, 294, 302, 302, 330, 356, 356, 398, 411, 411, 432, 468, 468, 493, 512, 524, 531, 541, 541, 542, 542, 561, 572, 585, 593, 615, 616, 632, 632, 690, 713, 739, 747, 747, 881, 881], "ζ = 1/2*": [155, 172, 223, 277, 290, 291, 294, 320, 357, 370, 385, 418, 427, 435, 437, 468, 476, 492, 493, 523, 525, 529, 548, 549, 576, 587, 596, 602, 618, 631, 663, 663, 674, 720, 723, 726, 753, 851, 886], "ζ = 1": [234, 234, 240, 240, 256, 263, 314, 314, 339, 396, 407, 407, 440, 440, 461, 461, 472, 472, 474, 539, 544, 547, 547, 551, 557, 591, 605, 611, 611, 620, 622, 680, 680, 710, 710, 724, 758, 818, 901]}, "(ζ, ζ, 0)": {"ζ = 0": [0, 0, 0, 293, 294, 302, 302, 330, 356, 356, 398, 411, 411, 432, 468, 468, 493, 512, 524, 531, 541, 541, 542, 542, 561, 572, 585, 593, 615, 616, 632, 632, 690, 713, 739, 747, 747, 881, 881], "ζ = 1/4*": [128, 139, 170, 281, 281, 303, 317, 319, 326, 362, 401, 420, 424, 435, 455, 463, 494, 495, 497, 519, 523, 523, 546, 550, 563, 594, 595, 604, 616, 629, 648, 665, 677, 722, 727, 737, 749, 871, 875], "ζ = 1/2": [189, 225, 226, 264, 266, 283, 328, 351, 357, 363, 380, 392, 425, 431, 445, 445, 477, 478, 504, 509, 510, 513, 540, 572, 577, 588, 607, 614, 630, 646, 646, 695, 695, 696, 725, 731, 751, 860, 867]}, "(0, 0, ζ)": {"ζ = 0": [0, 0, 0, 293, 294, 302, 302, 330, 356, 356, 398, 411, 411, 432, 468, 468, 493, 512, 524, 531, 541, 541, 542, 542, 561, 572, 585, 593, 615, 616, 632, 632, 690, 713, 739, 747, 747, 881, 881], "ζ = 1/2*": [228, 228, 254, 265, 324, 324, 374, 374, 384, 393, 403, 404, 404, 410, 419, 469, 469, 480, 480, 510, 547, 551, 571, 576, 586, 586, 592, 597, 597, 612, 619, 667, 701, 701, 715, 742, 786, 786, 822], "ζ = 1": [234, 234, 240, 240, 256, 263, 314, 314, 339, 396, 407, 407, 440, 440, 461, 461, 472, 472, 474, 539, 544, 547, 547, 551, 557, 591, 605, 611, 611, 620, 622, 680, 680, 710, 710, 724, 758, 818, 901]}}, "density_of_states": {"bin_width_cm-1": 50, "percent_of_modes": [0, 0, 0, 1, 5, 6, 6, 9, 10, 12, 8, 12, 9, 7, 6, 3, 3, 2, 0]}, "mean_frequency_cm-1": 508, "mean_frequency_by_element_cm-1": {"V": 249, "Be": 530}, "debye_temperature_of_the_mean_frequency_K": 975, "widest_gap_cm-1": 0, "zero_point_energy_meV_per_atom": 94.6, "vibrational_free_energy_meV_per_atom": {"50 K": 95, "100 K": 94, "200 K": 92, "298 K": 84, "600 K": 31, "1000 K": -91}, "vibrational_entropy_J_per_K_mol_atoms": {"50 K": 0.1, "100 K": 0.8, "200 K": 4.7, "298 K": 9.8, "600 K": 23.2, "1000 K": 34.9}, "isochoric_heat_capacity_J_per_K_mol_atoms": {"50 K": 0.2, "100 K": 2.4, "200 K": 9.9, "298 K": 15.5, "600 K": 21.9, "1000 K": 23.8}, "isochoric_specific_heat_at_298_K_J_per_g_K": 1.26, "mean_on_site_force_constant_N_per_m": {"V": 197, "Be": 162}, "rms_displacement_along_one_axis_at_298_K_Å": {"V": 0.055, "Be": 0.074}, "rms_displacement_along_one_axis_at_0_K_Å": {"V": 0.038, "Be": 0.063}, "rms_displacement_by_axis_at_298_K_Å": {"V": {"c": 0.052, "perpendicular to c": 0.056}, "Be": {"c": 0.076, "perpendicular to c": 0.072}}}, "ground_state": {"method": "r²SCAN", "program": "dft", "energy_above_hull_meV_per_atom": 0, "magnetic_order": "antiferromagnetic"}, "notes_on_the_results": {"notes": ["The zone's boundary is listed only where a wave doubles the cell. The softest mode there has 71% of its kinetic energy on Be and 29% on V, and moves the atoms mostly along c. Be moves furthest.", "The spectrum has no gap wider than 6 cm⁻¹.", "The forces are those of its calculated antiferromagnetic order at 0 K."]}, "run_times": {"this_property": ["r²SCAN single point, 63 runs (spin-polarised): from 8 s (26 atoms, 432 k-points) to 9.2 min (156 atoms, 72 k-points) on 16 vCPUs, summing to 3.0 h.", "phonopy, phonon spectrum and thermal properties from given force constants (13 atoms): 2 s on 4 vCPUs (AMD EPYC).", "phonopy, phonon density of states from given force constants (13 atoms): 1 s on 4 vCPUs (AMD EPYC).", "phonopy, phonon dispersion from given force constants (13 atoms): 1 s on 4 vCPUs (AMD EPYC).", "Together these used 48 vCPU-hours."]}}